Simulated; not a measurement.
{"formula": "InO(OH)", "space_group": "P2_13", "property": "relaxed structure and formation energy", "method": {"name": "r²SCAN", "program": "dft", "known_error": "On oxides and halides in our tests, it missed measured formation enthalpies by 0.07 eV per atom and volumes by 1% on average. Its competing phases and elements may have used any of our builds. Put on one zero, their energies agreed within 0.13 meV per atom in nine of ten, but about one magnetic run in fifty ended in another state."}, "notes": ["A learned potential took the relaxation's first steps, and DFT finished it. No distortion of lower symmetry was looked for, except any that an order of spins or orbitals brings, so the crystal may be unstable against one.", "The hull is built from a list of measured and predicted phases of these elements, in the same method. Most of those were relaxed by a learned potential and then loosely by DFT, which in a few left the potential's cell as it was.", "The formation energy leaves out zero-point energy, which matters with so much hydrogen.", "A label such as O1 counts that element's sites, in the structure's order.", "The formation energy is relative to tetragonal In, O₂ molecules and H₂ molecules.", "The gap of an oxide of Zn, Cd, In or tetravalent Sn in r²SCAN is often half the real one."], "structure": {"cell": {"a": 5.343}, "sites": [["In", "4a", 0.011, 0.011, 0.011], ["O", "4a", 0.3628, 0.3628, 0.3628], ["O", "4a", 0.6355, 0.6355, 0.6355], ["H", "4a", 0.4742, 0.4742, 0.4742]], "relaxed_in": "r²SCAN", "before_relaxation": {"source": "a calculated one from the Open Quantum Materials Database", "space_group": "P2_13", "cell": {"a": 5.361}, "sites": [["In", "4a", 0.0083, 0.0083, 0.0083], ["O", "4a", 0.3656, 0.3656, 0.3656], ["O", "4a", 0.6318, 0.6318, 0.6318], ["H", "4a", 0.4818, 0.4818, 0.4818]]}}, "values": {"formation_energy_eV_per_atom": -1.54, "energy_above_hull_meV_per_atom": 35, "cohesive_energy_eV_per_atom": 4.14, "band_gap_eV": 2.37, "gap_is_direct": false, "least_direct_gap_eV": 2.42, "density_g_per_cm3": 6.44, "volume_Å3_per_atom": 9.53, "magnetic_order": "none", "dimensions_of_bonding": 3, "is_polar": false, "nearest_neighbours_Å": {"O–H": 1.03, "In–O": 2.15}, "neighbours": {"In": "6 O (3 at 2.15 and 3 at 2.25 Å) [InO₆ octahedron, angles 83 to 99°]", "O1": "1 H at 1.03 Å and 3 In at 2.25 Å", "O2": "1 H at 1.49 Å (bonded to another atom) and 3 In at 2.15 Å", "H": "1 O at 1.03 Å, facing 1 O at 1.49 Å (O–H···O 180°)"}, "shortest_distances_of_other_pairs_Å": {"In–In": 3.7}, "lowest_mixture_of_other_formulas": [{"formula": "In(OH)3", "space_group": "R-3", "share_of_atoms": 0.583, "formation_energy_eV_per_atom": -1.374, "structure_is_from": "the Materials Project"}, {"formula": "In2O3", "space_group": "Ia-3", "share_of_atoms": 0.417, "formation_energy_eV_per_atom": -1.851, "structure_is_from": "the Materials Project"}], "energy_above_that_mixture_meV_per_atom": 33}, "measured": ["Measured on InOOH (phase not stated): band gap 3.7 eV.", "Measured on InOOH (Pmn21): density 6.25 g/cm³ (X-ray density).", "Measured on InHO2 (Pmn21): optical gap 3.7 eV (at an unstated temperature, by diffuse reflectance, on a powder).", "Measured on InHO2 (Pmn21): volume 9.80 Å³/atom (diffraction)."], "notes_on_the_results": {"notes": ["Through its 6 O, In shares corners with 12 In (In–O–In 118 to 119°).", "The crystal lies 35 meV per atom above another structure of this formula, a measured one (COD 1527723) in space group Pmn2_1. That structure has a formation energy of −1.575 eV per atom and 10.0 Å³ per atom, and is listed with 8 atoms in its primitive cell. On its own mesh of k-points, that structure's gap is 2.5 eV in r²SCAN.", "No moments survive from a start with parallel spins.", "The band gap is indirect, from a point near k = (0.32, 0, 0.18) to Γ. The least direct gap lies at Γ. Here k is in the reciprocal axes of the conventional cell."]}, "run_times": {"relaxation_and_ground_state": ["r²SCAN single point, 2 runs (16 atoms): 9 s (54 k-points, spin-polarised) and 11 s (250 k-points) on 4 vCPUs (AMD EPYC).", "r²SCAN relaxation (16 atoms, 54 k-points, 5 steps): 11 s on 4 vCPUs (AMD EPYC).", "r²SCAN single point with band energies, 2 runs (16 atoms, 54 k-points): 9 s (bands at 12 k-points) and 10 s (bands at 36 k-points) on 4 vCPUs (AMD EPYC).", "Together these used 3.3 vCPU-minutes."]}}